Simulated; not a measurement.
{"formula": "CaRhIn6", "space_group": "P4/mmm", "property": "relaxed structure and formation energy", "method": {"name": "r²SCAN", "program": "dft", "known_error": "On alloys and other crystals with few anions or none in our tests, it missed measured formation enthalpies by 0.05 eV per atom and volumes by 1.5% on average. Its competing phases and elements may have used any of our builds. Put on one zero, their energies agreed within 0.13 meV per atom in nine of ten, but about one magnetic run in fifty ended in another state."}, "notes": ["A learned potential took the relaxation's first steps, and DFT finished it. No distortion of lower symmetry was looked for, except any that an order of spins or orbitals brings, so the crystal may be unstable against one.", "The hull is built from a list of measured and predicted phases of these elements, in the same method. Most of those were relaxed by a learned potential and then loosely by DFT, which in a few left the potential's cell as it was.", "In our tests the cohesive energies of 22 transition metals missed by 0.4 eV per atom on average, and a compound carries its elements' errors in proportion.", "The states at the Fermi level are averaged over about 0.1 eV.", "A label such as In1 counts that element's sites, in the structure's order.", "The formation energy is relative to fcc Ca, fcc Rh and tetragonal In.", "Our list of phases has no other structure of this formula, so none was compared."], "structure": {"cell": {"a": 4.556, "c": 9.62}, "sites": [["Ca", "1a", 0, 0, 0], ["Rh", "1b", 0, 0, 0.5], ["In", "2h", 0.5, 0.5, 0.1423], ["In", "4i", 0, 0.5, 0.3408]], "relaxed_in": "r²SCAN", "before_relaxation": {"source": "a guess, made by putting other elements into a known structure and scaling its cell", "space_group": "P4/mmm", "cell": {"a": 4.661, "c": 9.219}, "sites": [["Ca", "1a", 0, 0, 0], ["Rh", "1b", 0, 0, 0.5], ["In", "2h", 0.5, 0.5, 0.1495], ["In", "4i", 0, 0.5, 0.3413]]}}, "values": {"formation_energy_eV_per_atom": -0.364, "energy_above_hull_meV_per_atom": 55, "cohesive_energy_eV_per_atom": 3.1, "band_gap_eV": 0.0, "states_at_fermi_level_per_eV_per_atom": 0.31, "unenhanced_sommerfeld_coefficient_mJ_per_K2_per_mol_of_atoms": 0.72, "density_g_per_cm3": 6.92, "volume_Å3_per_atom": 24.96, "magnetic_order": "none", "dimensions_of_bonding": 3, "is_polar": false, "nearest_neighbours_Å": {"In–In": 2.74, "Rh–In": 2.74, "Ca–In": 3.5}, "neighbours": {"Ca": "16 In (8 at 3.50 and 8 at 3.99 Å)", "Rh": "8 In at 2.74 Å [cube]", "In1": "5 In (1 at 2.74 and 4 at 2.97 Å) and 4 Ca at 3.50 Å", "In2": "2 Rh at 2.74 Å, 7 In (2 at 2.97, 1 at 3.06 and 4 at 3.22 Å) and 2 Ca at 3.99 Å"}, "lowest_mixture_of_other_formulas": [{"formula": "Rh2In9", "space_group": "P2_1/c", "share_of_atoms": 0.458, "formation_energy_eV_per_atom": -0.286, "structure_is_by_analogy": true}, {"formula": "CaIn2", "space_group": "P6_3/mmc", "share_of_atoms": 0.375, "formation_energy_eV_per_atom": -0.594, "structure_is_from": "the Materials Project"}, {"formula": "RhIn3", "space_group": "P4_2/mnm", "share_of_atoms": 0.167, "formation_energy_eV_per_atom": -0.392, "structure_is_from": "the Materials Project"}], "energy_above_that_mixture_meV_per_atom": 55}, "notes_on_the_results": {"notes": ["No moments survive from a start with parallel spins."]}, "run_times": {"relaxation_and_ground_state": ["The learned potential PET-MAD, first guess at the structure, which DFT may not use (8 atoms): 10 s on 4 vCPUs (AMD EPYC).", "r²SCAN single point, 4 runs (8 atoms): from 7 s (192 k-points, light settings) to 10 s (192 k-points, spin-polarised, light settings) on 4 vCPUs (AMD EPYC), summing to 36 s.", "r²SCAN relaxation (8 atoms, 192 k-points, 4 steps): 18 s on 4 vCPUs (AMD EPYC).", "r²SCAN relaxation (8 atoms, 432 k-points, 5 steps): 16 s on 16 vCPUs (AMD EPYC).", "r²SCAN single point with band energies (8 atoms, 216 k-points, bands at 121 k-points): 18 s on 4 vCPUs (AMD EPYC).", "Together these used 9.7 vCPU-minutes."]}}